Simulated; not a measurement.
{"formula": "AlHSe", "space_group": "Pnnm", "property": "effective masses", "method": {"name": "r²SCAN+rVV10 without spin–orbit coupling or phonons, as the bare bands' conductivity masses, averaged over each edge's carriers at 300 K", "program": "Our DFT code and BoltzTraP2 26.3.1", "known_error": "In our tests against HSE06 with spin–orbit coupling, r²SCAN's mean masses were 8% off for the electrons of 12 semiconductors and 13% off for the holes of nine, which were mostly too light."}, "notes": ["The layers lie in the ac plane.", "A carrier's mass is the harmonic mean over directions.", "The distance to the next band is the least at one k-point, among the states within 0.1 eV of the edge.", "Coordinates of k are in the reciprocal axes of the conventional cell.", "The remaining notes are on the crystal's structure and ground state.", "The gap in r²SCAN+rVV10 is typically 20 to 30% too narrow, by our tests."], "structure": {"cell": {"a": 4.972, "b": 11.908, "c": 3.808}, "sites": [["Al", "4g", 0.0135, 0.1612, 0], ["H", "4g", 0.2267, 0.0634, 0], ["Se", "4g", 0.2108, 0.3488, 0]], "relaxed_in": "r²SCAN+rVV10", "starting_structure": "a calculated one, made by putting other elements into a structure from the Materials Project or the Crystallography Open Database and relaxing it with the learned potential PET-OMat"}, "values": {"electron_mass_mₑ": 0.7, "electron_masses_by_direction_mₑ": {"along a": 0.53, "along c": 0.6, "along b": 1.3}, "electron_mass_within_layers_mₑ": 0.57, "electron_density_of_states_mass_mₑ": 1.2, "effective_density_of_conduction_states_at_300_K_per_cm3": 3.2e+19, "conduction_bottom_at": "near k = (0, 0, 0.43)", "distance_to_the_next_conduction_band_eV": 0.0, "hole_mass_mₑ": 1.4, "hole_masses_by_direction_mₑ": {"along b": 1.0, "along c": 1.6, "along a": 1.7}, "hole_mass_within_layers_mₑ": 1.6, "hole_density_of_states_mass_mₑ": 1.9, "effective_density_of_valence_states_at_300_K_per_cm3": 6.5e+19, "valence_top_at": "Γ", "distance_to_the_next_valence_band_eV": 0.2}, "ground_state": {"method": "r²SCAN+rVV10", "program": "our DFT code", "energy_above_hull_meV_per_atom": 32, "magnetic_order": "none"}, "repeats": [{"of": "a calculation of effective masses", "report": ["Carrier masses, on the structure that our DFT code relaxed, by BoltzTraP2 on VASP's bands in r²SCAN+rVV10 without spin–orbit coupling, whose gap is 3.52 eV. They are averaged over the carriers in all of a band edge's valleys at 300 K, with one relaxation time. Below, k is in the reciprocal axes of the conventional cell.", "Electrons, whose edge lies at a point near k = (0, 0, 0.43): 0.53 mₑ along a, 0.60 along c and 1.33 along b, with a harmonic mean of 0.70. Within the layers the mass runs from 0.53 mₑ along a to 0.60 along c, with a harmonic mean of 0.57. Their density-of-states mass, with all bands and valleys, is 1.17 mₑ. At the edge's own wavevector, the next band lies 0.31 eV higher. Among the states within 0.1 eV of the edge, that vertical distance falls to zero.", "Holes, whose edge lies at Γ: 1.03 mₑ along b, 1.62 along c and 1.67 along a, with a harmonic mean of 1.37. Within the layers the mass runs from 1.62 mₑ along c to 1.67 along a, with a harmonic mean of 1.64. Their density-of-states mass, with all bands and valleys, is 1.87 mₑ. At the edge's own wavevector, the next band lies 0.59 eV lower. Among the states within 0.1 eV of the edge, that vertical distance falls to about 0.20 eV.", "Each run chooses its own uniform k-mesh, which here has 252 points, so part of any difference from another run may be the mesh's."], "run_times": {"this_calculation": ["BoltzTraP2, band interpolation and Boltzmann transport (12 atoms, 7 bands, 738 irreducible k-points): 23 s on 4 vCPUs (Intel Xeon)."]}}], "run_times": {"this_property": ["Our DFT code, r²SCAN+rVV10 single point with band energies, 6 runs (12 atoms, 40 k-points): from 4 s (bands at 248 k-points) to 11 s (bands at 320 k-points) on 16 vCPUs, summing to 43 s.", "Our DFT code, r²SCAN+rVV10 single point with band energies (12 atoms, 40 k-points, bands at 1 k-point): 5 s on 4 vCPUs (Intel Xeon).", "BoltzTraP2, band interpolation and Boltzmann transport (12 atoms, 8 bands, 733 irreducible k-points): 26 s on 4 vCPUs (Intel Xeon).", "Together these used 14 vCPU-minutes."]}}